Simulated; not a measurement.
{"formula": "C12H18Dy2N2NiO20", "space_group": "P-1", "property": "Bader charges", "method": {"name": "r²SCAN+U+rVV10 (U = 2.4 eV on Ni), with Bader's analysis of the density", "program": "our DFT code", "known_error": "In our tests on ten compounds of lanthanides with 4f in the core, our DFT code's charge on the lanthanide was 0.03 to 0.08 e higher than VASP's, and no other element's differed by more."}, "notes": ["Sites are numbered by element in the order of the structure's list, and are given only where an element's atoms differ by 0.05 e or more.", "A Bader charge is not an oxidation state: in a salt it's usually smaller, and in an alloy it also counts how the atoms share the space.", "Our own script averages the atoms' charges, and gives any maximum of the density on a bond between two like atoms of a non-metal or metalloid to those atoms.", "The remaining notes are on the crystal's structure and ground state.", "Dy is calculated as trivalent, with its 4f electrons held in the core, so their moment and levels are left out. Its PAW file is pslibrary's, regenerated with an added f projector that was set by agreement with VASP.", "In our tests on oxides of divalent Mn or Ni, the gap in r²SCAN with a U was mostly too narrow, by up to 1.8 eV.", "r²SCAN+U+rVV10 can choose the wrong magnetic order, or give one to a crystal that really has none."], "caution": "The crystal's structure or ground state is in some doubt; see the notes after the results.", "values": {"mean_charges_e": {"N": -1.11, "H": 0.37, "Dy": 2.31, "Ni": 1.31, "C": 1.25, "O": -1.27}, "charges_of_unlike_sites_e": {"H1": 0.05, "H2": 0.44, "H3": 0.11, "H4": 0.62, "H5": 0.63, "H6": 0.1, "H7": 0.09, "H8": 0.64, "H9": 0.66, "C1": 0.32, "C2": 1.74, "C3": 1.69, "C4": 0.3, "C5": 1.73, "C6": 1.75, "O1": -1.27, "O2": -1.27, "O3": -1.26, "O4": -1.26, "O5": -1.28, "O6": -1.24, "O7": -1.27, "O8": -1.28, "O9": -1.29, "O10": -1.3}, "mean_basin_volumes_Å3": {"N": 10.3, "H": 4.0, "Dy": 13.0, "Ni": 9.0, "C": 6.0, "O": 16.4}}, "structure": {"cell": {"a": 7.282, "b": 8.289, "c": 9.703, "alpha": 80.05, "beta": 84.28, "gamma": 84.54}, "sites": [["N", "2i", 0.098, 0.056, 0.1779], ["H", "2i", 0.0102, 0.9843, 0.3949], ["H", "2i", 0.1184, 0.1764, 0.1725], ["H", "2i", 0.1508, 0.8851, 0.7057], ["H", "2i", 0.1597, 0.3556, 0.3186], ["H", "2i", 0.2505, 0.2496, 0.4478], ["H", "2i", 0.2728, 0.8717, 0.2942], ["H", "2i", 0.3829, 0.0446, 0.2074], ["H", "2i", 0.3837, 0.7183, 0.8788], ["H", "2i", 0.4567, 0.3213, 0.2404], ["Dy", "2i", 0.3131, 0.4017, 0.7894], ["Ni", "1a", 0, 0, 0], ["C", "2i", 0.0453, 0.9881, 0.708], ["C", "2i", 0.0584, 0.4614, 0.0612], ["C", "2i", 0.139, 0.1348, 0.7316], ["C", "2i", 0.2784, 0.9623, 0.1977], ["C", "2i", 0.348, 0.8676, 0.0807], ["C", "2i", 0.4083, 0.5474, 0.4757], ["O", "2i", 0.0204, 0.5446, 0.8164], ["O", "2i", 0.106, 0.1828, 0.8504], ["O", "2i", 0.2202, 0.4078, 0.0299], ["O", "2i", 0.2474, 0.8622, -0.0169], ["O", "2i", 0.2486, 0.2073, 0.6388], ["O", "2i", 0.2575, 0.271, 0.3455], ["O", "2i", 0.2745, 0.5533, 0.5665], ["O", "2i", 0.4102, 0.6109, 0.3484], ["O", "2i", 0.4247, 0.6458, 0.8104], ["O", "2i", 0.5077, 0.7963, 0.086]], "relaxed_in": "r²SCAN+U+rVV10 (U = 2.4 eV on Ni)", "starting_structure": "a measured one from the Crystallography Open Database"}, "ground_state": {"method": "r²SCAN+U+rVV10", "program": "our DFT code", "energy_above_hull_meV_per_atom": 108, "magnetic_order_without_4f_moments": "ferromagnetic", "kind_of_order_is_decided_in_this_method": false}, "notes_on_the_results": {"notes": ["The basins leave out 8% of the cell, where the density is under 0.001 electrons per bohr³.", "The remaining notes are on the crystal's structure and ground state.", "The magnetic order is undecided, since the lowest states are too close to rank with confidence. The spins lie 7.3 Å or more apart and hardly couple, so they would be paramagnetic at all but the lowest temperatures."]}, "run_times": {"this_property": ["Our DFT code, r²SCAN+U+rVV10 single point with Bader charges (55 atoms, 90 k-points, spin-polarised): 2.9 min on 16 vCPUs (AMD EPYC)."]}}